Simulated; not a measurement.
{"formula": "ZnTe", "space_group": "P6_3mc", "property": "point defect", "of": {"defect": "Zn on Te's site", "site": ["Te", "2b", "1/3", "2/3", 0.2184]}, "method": {"name": "HSE06 supercell at one k-point, with the atoms held where r²SCAN+rVV10 left them after a search in PBEsol, and corrected for its size", "program": "VASP 6.6.1, with our DFT code for the band gap and the permittivities, and pydefect 0.10.1 for the correction"}, "notes": ["Charges from +2 to −4 were calculated, in a supercell of 112 atoms whose images lie 11.4 Å apart. There, at one mean-value k-point, away from Γ, VASP relaxed 23 defect structures with PBEsol, and then, with r²SCAN+rVV10, the best at each charge that the defect held. A relaxation stops, often at its first step in the second functional, once it is predicted to gain under 4 meV more in the first or 8 meV in the second, and that gain is counted. One that runs out of steps may have up to 50 meV left. The size correction (after Kumagai and Oba) uses a static permittivity of 10.2 to 10.3 by axis. Of three sites it is on the one that is lowest at a charge of −4, by 0.01 and 0.11 eV in PBEsol. Its other charges were started only there, and on another site its levels may differ. Of the four sites that Te has, only three were calculated.", "Only the nearest neighbours are listed, so longer bonds may be left out.", "The remaining notes are on the crystal's structure and ground state.", "A crystal with this formula and space group has been made, but this one began from another, predicted structure, and needn't have the same arrangement of atoms.", "The gap in r²SCAN+rVV10 is typically 20 to 30% too narrow, by our tests.", "With spin–orbit coupling a gap in r²SCAN+rVV10 is usually too narrow, so it needn't be nearer the real one than the gap without."], "caution": "Some of these results are doubtful; see the notes after them.", "values": {"host_band_gap_eV": 2.33, "stable_charges": [2, 1, 0, -1, -2], "transition_levels": [{"charges": "+2/+1", "above_valence_band_eV": 0.79, "below_conduction_band_eV": 1.54}, {"charges": "+1/0", "above_valence_band_eV": 0.86, "below_conduction_band_eV": 1.47}, {"charges": "0/-1", "above_valence_band_eV": 1.56, "below_conduction_band_eV": 0.76}, {"charges": "-1/-2", "above_valence_band_eV": 1.96, "below_conduction_band_eV": 0.37}]}, "structure": {"cell": {"a": 4.297, "c": 28.127}, "sites": [["Zn", "2a", 0, 0, 0], ["Zn", "2b", "1/3", "2/3", 0.1248], ["Zn", "2b", "1/3", "2/3", 0.3752], ["Zn", "2b", "1/3", "2/3", 0.7499], ["Te", "2a", 0, 0, 0.0936], ["Te", "2b", "1/3", "2/3", 0.2184], ["Te", "2b", "1/3", "2/3", 0.4687], ["Te", "2b", "1/3", "2/3", 0.8438]], "relaxed_in": "r²SCAN+rVV10", "starting_structure": "a guess, made by putting other elements into another crystal's structure, and relaxing or resizing it with learned potentials"}, "ground_state": {"method": "r²SCAN+rVV10", "program": "our DFT code", "energy_above_hull_meV_per_atom": 0, "magnetic_order": "none"}, "notes_on_the_results": {"notes": ["VASP then ran HSE06 on six of the defect's structures and on the perfect cell, with the atoms held. Those are the states that were stable in r²SCAN or might become so, and the hybrid hasn't tested any other charge. The valence-band top is the perfect cell's highest level, moved by r²SCAN's step from its k-point to the true top, and the gap of 2.3 eV is HSE06's by our DFT code. These values leave out spin–orbit coupling, which narrows the ground state's gap by 0.27 eV.", "As the Fermi level rises through the gap, the defect's charge goes from +2 to +1, then 0, then −1, then −2. (+2/+1) lies 0.79 eV above the valence-band top and 1.54 eV below the conduction-band bottom. (+1/0) lies 0.86 eV above the valence-band top and 1.47 eV below the conduction-band bottom. (0/−1) lies 1.56 eV above the valence-band top and 0.76 eV below the conduction-band bottom. (−1/−2) lies 1.96 eV above the valence-band top and 0.37 eV below the conduction-band bottom.", "Counting from the valence-band top, the study from r²SCAN+rVV10's energies, in the same gap, has (+2/+1) at 0.62 eV; (+1/0) at 0.69 eV; (0/−1) at 1.41 eV; (−1/−2) at 1.82 eV.", "At a charge of −2, it has 4 Zn at 2.30 to 2.47 Å, where Te had 4 Zn at 2.63 Å, and lies 0.5 Å off the site, and 2 Zn atoms have moved 0.9 Å off their sites. At a charge of −1, with one unpaired electron and 65% of the atoms' spin on three Zn, it has 4 Zn at 2.39 to 2.55 Å, where Te had 4 Zn at 2.63 Å, and lies 0.4 Å off the site, and 2 Zn atoms have moved 0.8 to 1.0 Å off their sites. At a charge of 0, it has 4 Zn at 2.48 to 2.55 Å, where Te had 4 Zn at 2.63 Å, and lies 0.3 Å off the site, and 2 Zn atoms have moved 0.8 to 0.9 Å off their sites. At a charge of +1, with one unpaired electron and 64% of the atoms' spin on three Zn, it has 3 Zn at 2.48 to 2.87 Å, where Te had 4 Zn at 2.63 Å (of which 1 Zn is now 3.39 Å away), and lies 0.4 Å off the site. At a charge of +2, it has 3 Zn at 2.68 to 2.79 Å, where Te had 4 Zn at 2.63 Å (of which 1 Zn is now 4.33 Å away), and lies 1.1 Å off the site.", "The charge +1 is stable by only 0.03 eV, which is within this method's error, so it may not be stable at all.", "Another form of this crystal is 1 meV per atom lower, so this one may be unstable to a distortion that this supercell can't hold."], "on_the_method": {"known_error": "This sort of defect wasn't checked systematically, but donors' levels deeper than 0.1 eV were 0.3 eV from measured ones on average, and anion vacancies' 0.5 eV."}}, "run_times": {"this_property": ["Our DFT code, r²SCAN single point, 2 runs (16 atoms): 14 s (27 k-points) and 42 s (162 k-points) on 4 vCPUs (AMD EPYC).", "Our DFT code, r²SCAN single point with band energies (16 atoms, 27 k-points, bands at 32 k-points): 18 s on 16 vCPUs (AMD EPYC).", "Our DFT code, r²SCAN single point with band energies (16 atoms, 27 k-points, bands at 3 k-points): 12 s on 4 vCPUs (AMD EPYC).", "Our DFT code, HSE06 single point with band energies (16 atoms, 27 k-points, bands at 1 k-point): 2.3 min on 16 vCPUs (Intel Xeon).", "Our DFT code, r²SCAN single point with band energies (16 atoms, 49 k-points, bands at 4 k-points): 15 s on 4 vCPUs (Intel Xeon).", "Our DFT code, r²SCAN DFPT Γ-point phonons, permittivity and Born charges with their ground state (16 atoms, 49 k-points, 200-point k-mesh for the density and further k-points of its own for the field's response): 2.6 min on 16 vCPUs (Intel Xeon).", "pydefect, finite-size charge corrections, 37 runs: 2 to 6 s each on 4 vCPUs, summing to 2.0 min.", "Its runs, timed or not, include those on the perfect crystal, and the semilocal search for the defect's structures."]}}